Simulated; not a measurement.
{"material": "Ag(001) on Mo-ended MoB₂(0001) (rhombohedral MoB₂ structure)", "family": "metal films on borides", "design": {"metal": "Ag(001)", "substrate": "MoB2(0001):Mo"}, "interface": "Ag(001) on Mo-ended MoB₂(0001) (rhombohedral MoB₂ structure)", "metal_structure": "fcc", "model": "A clean film on a clean face, at 0 K. It is strained to a common cell with at least six of its atoms to a layer, and never to a smaller one or a multiple of that, even where the two lattices match, so it usually meets the face at many different sites. The work of adhesion is the work to part them, or twice the metal's surface energy if that is less. The contact angle follows from it by the Young–Dupré equation.", "method": "r²SCAN+rVV10 with PAW at 450 eV, in the DFT code. The learned potential PET-MAD searched for the face's reconstruction and the film's placing, and DFT relaxed the lowest that it found, with the ceramic's lower half held and the film's outer layers rigid. There is no dipole correction. Each material's crystal and surface energy, and an insulator's band edges, were calculated once beforehand, and aren't among this design's timed runs.", "check_against_measurements": {"summary": "The work of adhesion was compared with published wetting, mostly read at second hand (Samsonov 1973, Passerone 2006 and 2007, and others). Nearly all is of liquid drops, whose works were divided by 0.78, the median ratio of the liquids' measured tensions to the calculated surface energies. On 18 pairs, changes were 1.21 J/m² off, against 1.36 for predicting none. All 18 were calculated to wet fully, though 13 were measured at over 90°, perhaps on oxidised faces. Each value is then twice the metal's surface energy, whatever the substrate. With one disputed pair, Cu on TiB₂, the method is no better than predicting no change. The height is unchecked. Those pairs are all on TiB₂, ZrB₂ and HfB₂, so the other borides are unchecked, as are films of Sb, Bi and compounds.", "properties": {"work of adhesion": {"bar": "missed, with an error in a change of 1.21 J/m² where at most 0.45 was allowed, and 55% of signs right where 80% were needed", "least_change_taken_as_resolved": "1.3 J/m²"}}}, "warnings": ["This face's ending names its highest atoms, or an ionic crystal's highest cation, which needn't make up its whole outer plane."], "work_of_adhesion_J_per_m2": 2.59, "work_to_part_J_per_m2": 2.74, "work_to_part_before_sides_relax_J_per_m2": 2.92, "work_to_part_by_PET_MAD_J_per_m2": 2.45, "given_back_as_sides_relax_J_per_m2": {"film": 0.11, "ceramic": 0.07}, "contact_angle_degrees": 0, "metal_surface_energy_J_per_m2": 1.29, "ceramic_surface_energy_mean_of_both_faces_J_per_m2": 3.67, "first_layer_above_highest_ceramic_atom_angstrom": 2.33, "first_layer_to_nearest_ceramic_atom": {"Ag–B": {"least_angstrom": 3.81, "mean_angstrom": 3.98, "film_atoms": 11, "film_atoms_near_the_least": 11, "near_means_within_angstrom": 0.35}, "Ag–Mo": {"least_angstrom": 2.69, "mean_angstrom": 2.76, "film_atoms": 11, "film_atoms_near_the_least": 11, "near_means_within_angstrom": 0.35}}, "in_the_top_angstrom_of_a_cell_of_the_bare_face": "1 Mo", "area_angstrom2": 94.1, "film_principal_strains": [0.0444, -0.0133], "angle_as_laid_between_film_shortest_in_plane_bond_and_face_shortest_repeat_degrees": 13.9, "k_mesh": [3, 3, 1], "crystals": ["MoB₂ is indexed in R-3m, with a = 3.010 Å, c = 20.848 Å, as DFT relaxed it. It started from the Materials Project's entry mp-2331, which PET-MAD relaxed first."], "structure_relaxed_by_PET_MAD": {"cell_angstrom": [[-9.029, 0.0, 0.0], [3.01, -10.426, 0.0], [0.0, 0.0, 31.919]], "elements": ["B", "B", "B", "B", "B", "B", "B", "B", "B", "B", "B", "B", "B", "B", "B", "B", "B", "B", "B", "B", "B", "B", "B", "B", "Mo", "Mo", "Mo", "Mo", "Mo", "Mo", "Mo", "Mo", "Mo", "Mo", "Mo", "Mo", "B", "B", "B", "B", "B", "B", "B", "B", "B", "B", "B", "B", "B", "B", "B", "B", "B", "B", "B", "B", "B", "B", "B", "B", "Mo", "Mo", "Mo", "Mo", "Mo", "Mo", "Mo", "Mo", "Mo", "Mo", "Mo", "Mo", "B", "B", "B", "B", "B", "B", "B", "B", "B", "B", "B", "B", "B", "B", "B", "B", "B", "B", "B", "B", "B", "B", "B", "B", "Mo", "Mo", "Mo", "Mo", "Mo", "Mo", "Mo", "Mo", "Mo", "Mo", "Mo", "Mo", "B", "B", "B", "B", "B", "B", "B", "B", "B", "B", "B", "B", "B", "B", "B", "B", "B", "B", "B", "B", "B", "B", "B", "B", "Mo", "Mo", "Mo", "Mo", "Mo", "Mo", "Mo", "Mo", "Mo", "Mo", "Mo", "Mo", "Ag", "Ag", "Ag", "Ag", "Ag", "Ag", "Ag", "Ag", "Ag", "Ag", "Ag", "Ag", "Ag", "Ag", "Ag", "Ag", "Ag", "Ag", "Ag", "Ag", "Ag", "Ag", "Ag", "Ag", "Ag", "Ag", "Ag", "Ag", "Ag", "Ag", "Ag", "Ag", "Ag", "Ag", "Ag", "Ag", "Ag", "Ag", "Ag", "Ag", "Ag", "Ag", "Ag", "Ag"], "positions_angstrom": [[-3.009, -6.948, 5.5], [-4.514, -4.341, 5.5], [-6.018, -1.735, 5.5], [0.001, -6.948, 5.5], [-1.504, -4.341, 5.5], [-3.009, -1.735, 5.5], [-1.504, -9.554, 5.5], [-6.018, -6.948, 5.5], [-7.523, -4.341, 5.5], [0.001, -1.735, 5.5], [1.506, -9.554, 5.5], [-4.514, -9.554, 5.5], [-4.514, -7.816, 5.51], [-6.018, -5.21, 5.51], [-7.523, -2.603, 5.51], [-1.504, -7.816, 5.51], [-3.009, -5.21, 5.51], [-4.514, -2.603, 5.51], [-3.009, -10.422, 5.51], [1.506, -7.816, 5.51], [0.001, -5.21, 5.51], [-1.504, -2.603, 5.51], [0.001, -10.422, 5.51], [-6.018, -10.422, 5.51], [-4.514, -6.079, 7.093], [-6.019, -3.473, 7.093], [-7.524, -0.866, 7.093], [-1.504, -6.079, 7.093], [-3.009, -3.473, 7.093], [-4.514, -0.866, 7.093], [-3.009, -8.686, 7.093], [1.505, -6.079, 7.093], [0.0, -3.473, 7.093], [-1.504, -0.866, 7.093], [0.0, -8.686, 7.093], [-6.019, -8.686, 7.093], [-4.514, -7.818, 8.689], [-6.019, -5.212, 8.689], [-7.524, -2.605, 8.689], [-1.505, -7.818, 8.689], [-3.01, -5.212, 8.689], [-4.514, -2.605, 8.689], [-3.01, -10.424, 8.689], [1.505, -7.818, 8.689], [-0.0, -5.212, 8.689], [-1.505, -2.605, 8.689], [-0.0, -10.424, 8.689], [-6.019, -10.424, 8.689], [-4.513, -6.08, 9.286], [-6.018, -3.474, 9.286], [-7.523, -0.868, 9.286], [-1.504, -6.08, 9.286], [-3.008, -3.474, 9.286], [-4.513, -0.868, 9.286], [-3.008, -8.687, 9.286], [1.506, -6.08, 9.286], [0.001, -3.474, 9.286], [-1.504, -0.868, 9.286], [0.001, -8.687, 9.286], [-6.018, -8.687, 9.286], [-4.514, -7.819, 10.894], [-6.019, -5.213, 10.894], [-7.524, -2.606, 10.894], [-1.505, -7.819, 10.894], [-3.01, -5.213, 10.894], [-4.514, -2.606, 10.894], [-6.019, 0.0, 10.894], [1.505, -7.819, 10.894], [-0.0, -5.213, 10.894], [-1.505, -2.606, 10.894], [-3.01, 0.0, 10.894], [0.0, 0.0, 10.894], [-4.518, -6.086, 12.446], [-6.017, -3.477, 12.444], [-7.52, -0.868, 12.445], [-1.508, -6.084, 12.446], [-3.01, -3.479, 12.444], [-4.51, -0.868, 12.447], [-3.01, -8.688, 12.448], [1.502, -6.084, 12.447], [0.001, -3.477, 12.443], [-1.503, -0.87, 12.446], [0.0, -8.689, 12.449], [-6.021, -8.69, 12.448], [-3.013, -6.953, 12.495], [-4.516, -4.347, 12.493], [-6.013, -1.736, 12.491], [-0.001, -6.952, 12.494], [-1.507, -4.347, 12.49], [-3.007, -1.738, 12.493], [-1.502, -9.556, 12.495], [-6.022, -6.954, 12.496], [-7.523, -4.345, 12.49], [0.003, -1.738, 12.489], [1.505, -9.557, 12.496], [-4.513, -9.557, 12.494], [-4.523, -7.825, 14.047], [-6.027, -5.216, 14.04], [-7.51, -2.602, 14.03], [-1.506, -7.815, 14.045], [-3.024, -5.221, 14.042], [-4.504, -2.606, 14.039], [-2.998, -10.42, 14.041], [1.502, -7.821, 14.051], [-0.007, -5.211, 14.034], [-1.501, -2.613, 14.033], [0.008, -10.425, 14.047], [-6.016, -10.43, 14.039], [-3.039, -6.965, 15.649], [-4.54, -4.348, 15.643], [-5.982, -1.719, 15.633], [-0.009, -6.938, 15.644], [-1.538, -4.36, 15.633], [-2.987, -1.741, 15.64], [-1.484, -9.539, 15.649], [-6.041, -6.957, 15.662], [-7.534, -4.331, 15.621], [0.015, -1.75, 15.62], [1.511, -9.559, 15.661], [-4.516, -9.568, 15.64], [-4.554, -7.848, 16.291], [-6.056, -5.215, 16.275], [-7.472, -2.582, 16.253], [-1.512, -7.795, 16.285], [-3.071, -5.242, 16.282], [-4.48, -2.609, 16.278], [-5.986, 0.024, 16.278], [1.49, -7.824, 16.296], [-0.027, -5.192, 16.264], [-1.488, -2.637, 16.264], [-2.988, -0.002, 16.289], [0.002, -0.029, 16.273], [-3.082, -7.014, 17.791], [-4.619, -4.341, 17.786], [-5.891, -1.668, 17.774], [0.012, -6.856, 17.784], [-1.622, -4.411, 17.772], [-2.898, -1.753, 17.783], [-1.437, -9.482, 17.793], [-6.065, -6.936, 17.822], [-7.582, -4.268, 17.75], [0.061, -1.821, 17.75], [1.541, -9.586, 17.821], [-4.53, -9.641, 17.778], [-4.095, -15.758, 20.244], [-8.096, -7.998, 20.228], [-5.35, -8.486, 20.236], [-6.332, -11.158, 20.243], [-6.625, -14.104, 20.202], [-7.643, -17.218, 20.217], [-9.145, -10.634, 20.198], [-9.764, -13.459, 20.209], [-1.298, -16.28, 20.218], [-11.9, -9.861, 20.197], [-3.886, -12.85, 20.192], [-2.482, -14.457, 22.283], [-3.265, -17.3, 22.392], [-3.533, -7.764, 22.298], [-4.47, -10.633, 22.34], [-5.237, -13.48, 22.475], [-5.995, -16.325, 22.307], [-7.193, -9.634, 22.388], [-7.979, -12.472, 22.269], [-8.673, -15.304, 22.262], [-9.933, -8.773, 22.292], [-10.801, -11.633, 22.271], [-4.274, -15.37, 24.381], [-8.104, -7.788, 24.381], [-5.368, -8.736, 24.381], [-6.189, -11.579, 24.381], [-7.01, -14.423, 24.381], [-7.83, -17.266, 24.381], [-8.925, -10.632, 24.381], [-9.746, -13.475, 24.381], [-1.538, -16.318, 24.381], [-11.661, -9.684, 24.381], [-3.453, -12.527, 24.381], [-2.495, -14.423, 26.419], [-3.316, -17.266, 26.419], [-3.59, -7.788, 26.419], [-4.41, -10.632, 26.419], [-5.231, -13.475, 26.419], [-6.052, -16.318, 26.419], [-7.146, -9.684, 26.419], [-7.967, -12.527, 26.419], [-8.788, -15.37, 26.419], [-9.882, -8.736, 26.419], [-10.703, -11.579, 26.419]]}, "structure_relaxed_by_DFT": {"cell_angstrom": [[-9.029, 0.0, 0.0], [3.01, -10.426, 0.0], [0.0, 0.0, 31.919]], "elements": ["B", "B", "B", "B", "B", "B", "B", "B", "B", "B", "B", "B", "B", "B", "B", "B", "B", "B", "B", "B", "B", "B", "B", "B", "Mo", "Mo", "Mo", "Mo", "Mo", "Mo", "Mo", "Mo", "Mo", "Mo", "Mo", "Mo", "B", "B", "B", "B", "B", "B", "B", "B", "B", "B", "B", "B", "B", "B", "B", "B", "B", "B", "B", "B", "B", "B", "B", "B", "Mo", "Mo", "Mo", "Mo", "Mo", "Mo", "Mo", "Mo", "Mo", "Mo", "Mo", "Mo", "B", "B", "B", "B", "B", "B", "B", "B", "B", "B", "B", "B", "B", "B", "B", "B", "B", "B", "B", "B", "B", "B", "B", "B", "Mo", "Mo", "Mo", "Mo", "Mo", "Mo", "Mo", "Mo", "Mo", "Mo", "Mo", "Mo", "B", "B", "B", "B", "B", "B", "B", "B", "B", "B", "B", "B", "B", "B", "B", "B", "B", "B", "B", "B", "B", "B", "B", "B", "Mo", "Mo", "Mo", "Mo", "Mo", "Mo", "Mo", "Mo", "Mo", "Mo", "Mo", "Mo", "Ag", "Ag", "Ag", "Ag", "Ag", "Ag", "Ag", "Ag", "Ag", "Ag", "Ag", "Ag", "Ag", "Ag", "Ag", "Ag", "Ag", "Ag", "Ag", "Ag", "Ag", "Ag", "Ag", "Ag", "Ag", "Ag", "Ag", "Ag", "Ag", "Ag", "Ag", "Ag", "Ag", "Ag", "Ag", "Ag", "Ag", "Ag", "Ag", "Ag", "Ag", "Ag", "Ag", "Ag"], "positions_angstrom": [[-3.009, -6.948, 5.5], [-4.514, -4.341, 5.5], [-6.018, -1.735, 5.5], [0.001, -6.948, 5.5], [-1.504, -4.341, 5.5], [-3.009, -1.735, 5.5], [-1.504, -9.554, 5.5], [-6.018, -6.948, 5.5], [-7.523, -4.341, 5.5], [0.001, -1.735, 5.5], [1.506, -9.554, 5.5], [-4.514, -9.554, 5.5], [-4.514, -7.816, 5.51], [-6.018, -5.21, 5.51], [-7.523, -2.603, 5.51], [-1.504, -7.816, 5.51], [-3.009, -5.21, 5.51], [-4.514, -2.603, 5.51], [-3.009, -10.422, 5.51], [1.506, -7.816, 5.51], [0.001, -5.21, 5.51], [-1.504, -2.603, 5.51], [0.001, -10.422, 5.51], [-6.018, -10.422, 5.51], [-4.514, -6.079, 7.093], [-6.019, -3.473, 7.093], [-7.524, -0.866, 7.093], [-1.504, -6.079, 7.093], [-3.009, -3.473, 7.093], [-4.514, -0.866, 7.093], [-3.009, -8.686, 7.093], [1.505, -6.079, 7.093], [0.0, -3.473, 7.093], [-1.504, -0.866, 7.093], [0.0, -8.686, 7.093], [-6.019, -8.686, 7.093], [-4.514, -7.818, 8.689], [-6.019, -5.212, 8.689], [-7.524, -2.605, 8.689], [-1.505, -7.818, 8.689], [-3.01, -5.212, 8.689], [-4.514, -2.605, 8.689], [-3.01, -10.424, 8.689], [1.505, -7.818, 8.689], [0.0, -5.212, 8.689], [-1.505, -2.605, 8.689], [0.0, -10.424, 8.689], [-6.019, -10.424, 8.689], [-4.513, -6.08, 9.286], [-6.018, -3.474, 9.286], [-7.523, -0.868, 9.286], [-1.504, -6.08, 9.286], [-3.008, -3.474, 9.286], [-4.513, -0.868, 9.286], [-3.008, -8.687, 9.286], [1.506, -6.08, 9.286], [0.001, -3.474, 9.286], [-1.504, -0.868, 9.286], [0.001, -8.687, 9.286], [-6.018, -8.687, 9.286], [-4.514, -7.819, 10.894], [-6.019, -5.213, 10.894], [-7.524, -2.606, 10.894], [-1.505, -7.819, 10.894], [-3.01, -5.213, 10.894], [-4.514, -2.606, 10.894], [-6.019, 0.0, 10.894], [1.505, -7.819, 10.894], [0.0, -5.213, 10.894], [-1.505, -2.606, 10.894], [-3.01, 0.0, 10.894], [0.0, 0.0, 10.894], [-4.52, -6.085, 12.441], [-6.017, -3.476, 12.439], [-7.521, -0.865, 12.44], [-1.509, -6.082, 12.441], [-3.01, -3.478, 12.439], [-4.511, -0.866, 12.441], [-3.011, -8.686, 12.444], [1.501, -6.083, 12.442], [0.002, -3.474, 12.438], [-1.504, -0.868, 12.441], [-0.001, -8.687, 12.444], [-6.023, -8.689, 12.443], [-3.015, -6.951, 12.497], [-4.516, -4.347, 12.494], [-6.014, -1.735, 12.494], [-0.003, -6.95, 12.498], [-1.506, -4.345, 12.491], [-3.007, -1.738, 12.495], [-1.504, -9.554, 12.499], [-6.025, -6.953, 12.499], [-7.524, -4.344, 12.493], [0.003, -1.736, 12.492], [1.503, -9.557, 12.5], [-4.515, -9.555, 12.498], [-4.53, -7.825, 14.055], [-6.03, -5.217, 14.047], [-7.51, -2.599, 14.035], [-1.509, -7.812, 14.049], [-3.027, -5.22, 14.044], [-4.504, -2.606, 14.04], [-2.998, -10.416, 14.046], [1.499, -7.822, 14.061], [-0.009, -5.208, 14.036], [-1.502, -2.612, 14.034], [0.007, -10.423, 14.055], [-6.02, -10.428, 14.047], [-3.044, -6.968, 15.688], [-4.542, -4.345, 15.677], [-5.976, -1.715, 15.677], [-0.007, -6.935, 15.684], [-1.542, -4.364, 15.669], [-2.984, -1.737, 15.677], [-1.477, -9.535, 15.694], [-6.044, -6.952, 15.708], [-7.534, -4.327, 15.663], [0.017, -1.752, 15.663], [1.518, -9.558, 15.708], [-4.512, -9.572, 15.684], [-4.554, -7.851, 16.314], [-6.058, -5.203, 16.298], [-7.471, -2.575, 16.274], [-1.512, -7.789, 16.304], [-3.072, -5.24, 16.294], [-4.48, -2.602, 16.289], [-5.98, 0.028, 16.301], [1.489, -7.816, 16.325], [-0.02, -5.184, 16.28], [-1.489, -2.634, 16.276], [-2.982, 0.002, 16.318], [0.012, -0.034, 16.299], [-3.095, -6.992, 17.803], [-4.583, -4.345, 17.789], [-5.894, -1.68, 17.781], [-0.024, -6.858, 17.793], [-1.6, -4.404, 17.774], [-2.925, -1.776, 17.787], [-1.427, -9.474, 17.807], [-6.07, -6.929, 17.842], [-7.587, -4.258, 17.766], [0.035, -1.85, 17.765], [1.563, -9.577, 17.838], [-4.518, -9.629, 17.79], [-4.109, -15.705, 20.21], [-8.055, -7.932, 20.174], [-5.326, -8.513, 20.194], [-6.283, -11.155, 20.192], [-6.635, -14.131, 20.188], [-7.67, -17.241, 20.171], [-9.068, -10.596, 20.124], [-9.803, -13.439, 20.162], [-1.349, -16.293, 20.176], [-11.881, -9.942, 20.13], [-3.903, -12.813, 20.164], [-2.481, -14.445, 22.192], [-3.261, -17.295, 22.277], [-3.521, -7.776, 22.188], [-4.452, -10.626, 22.252], [-5.236, -13.478, 22.393], [-6.01, -16.328, 22.202], [-7.191, -9.629, 22.269], [-7.978, -12.468, 22.158], [-8.691, -15.304, 22.153], [-9.928, -8.775, 22.161], [-10.773, -11.625, 22.156], [-4.27, -15.367, 24.236], [-8.101, -7.785, 24.236], [-5.365, -8.732, 24.236], [-6.185, -11.576, 24.236], [-7.006, -14.419, 24.236], [-7.827, -17.262, 24.236], [-8.921, -10.628, 24.236], [-9.742, -13.471, 24.236], [-1.534, -16.315, 24.236], [-11.657, -9.68, 24.236], [-3.449, -12.524, 24.236], [-2.492, -14.419, 26.273], [-3.313, -17.262, 26.273], [-3.586, -7.785, 26.273], [-4.407, -10.628, 26.273], [-5.228, -13.471, 26.273], [-6.049, -16.315, 26.273], [-7.143, -9.68, 26.273], [-7.964, -12.524, 26.273], [-8.785, -15.367, 26.273], [-9.879, -8.732, 26.273], [-10.7, -11.576, 26.273]]}, "work_of_adhesion_is_capped": "The calculated work to part is larger than the metal's own work of cohesion, so the work of adhesion is the latter. The work to part is the interface's, and a margin of under about 0.1 J/m² doesn't settle which would break first.", "run_times": ["search of a film's placings with PET-MAD (188 atoms): 139 s on 16 vCPUs (AMD EPYC).", "r²SCAN+rVV10 relaxation of a slab, 5 runs (44 to 188 atoms): 64 to 556 s each on 16 vCPUs (AMD EPYC, Intel Xeon)."]}